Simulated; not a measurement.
{"formula": "Sc2C", "space_group": "P-3m1", "property": "surface energy and work function", "of": {"face": "(0 0 0 1)", "termination": "Sc, with C at 1.23 Å beneath it as cut"}, "method": {"name": "r²SCAN on a slab", "program": "dft", "known_error": "In our r²SCAN tests on four faces of Fe and Ni, work functions were 0.25 to 1.0 eV too low, and Fe's mean surface energy matched measurement; other magnets' are untested."}, "notes": ["The slab was started in the crystal's magnetic order, and no other was tried at the face.", "The surface stress is rough: in our test on one face of a metal, it went from 0.8 to 1.9 N/m with the mesh and the thickness.", "The cut breaks 31.1 Sc–Sc (3.70 Å) bonds per nm², for the two new faces together.", "The slab is bare and stoichiometric. A learned potential (PET-OMat) chose its cut and starting positions, from which r²SCAN relaxed it. A reconstruction may have been missed, and no other thickness was tried.", "The remaining notes are on the crystal's structure and ground state.", "A real form can lie above another if it is made at high pressure or temperature. DFT can also misrank two forms, as r²SCAN puts rutile above anatase, and hcp Co above bcc."], "caution": "The crystal's structure or ground state is in some doubt; see the notes after the results.", "structure": {"cell": {"a": 3.338, "c": 5.611}, "sites": [["Sc", "2d", "1/3", "2/3", 0.2185], ["C", "1a", 0, 0, 0]], "relaxed_in": "r²SCAN", "starting_structure": "a calculated one from the Materials Project", "slab": {"atoms": 6, "thickness_A": 11.2, "surface_cell": {"a": 3.34, "b": 3.34, "gamma": 120.0}}}, "values": {"surface_energy_J_per_m2": 1.01, "work_function_eV": 4.07, "tensile_surface_stress_averaged_over_directions_N_per_m": -0.7, "outer_atoms_move_out_from_slab_middle_A": {"Sc": -0.14}}, "ground_state": {"method": "r²SCAN", "program": "dft", "energy_above_hull_meV_per_atom": 25, "magnetic_order": "antiferromagnetic"}, "notes_on_the_results": {"notes": ["The remaining notes are on the crystal's structure and ground state.", "The crystal lies 25 meV per atom above another structure of this formula, one built by analogy with a form of Lu₂C, in space group R-3m.", "Only some starts reach its moments, and DFT often gives such a metal moments that the real one lacks, so this one's may not be real."]}, "run_times": {"this_property": ["The learned potential PET-OMat, first guess at the structure, which DFT may not use (6 atoms): 8 s on 4 vCPUs (Intel Xeon).", "The learned potential PET-OMat, screening and relaxations of candidate slabs, 2 runs (at most 96 atoms): 84 s (12 faces) and 86 s (1 face) on 16 vCPUs.", "r²SCAN relaxation in a fixed cell, 3 runs (spin-polarised, cell with vacuum): from 1.8 min (6 atoms, 121 k-points, 7 steps) to 76 min (42 atoms, 22 k-points, 16 steps) on 16 vCPUs, summing to 1.8 h.", "r²SCAN single point (6 atoms, 289 k-points, spin-polarised, cell with vacuum): 52 s on 4 vCPUs (AMD EPYC).", "r²SCAN single point, 4 runs (spin-polarised): from 17 s (6 atoms, 1,734 k-points) to 12 min (42 atoms, 51 k-points, cell with vacuum) on 16 vCPUs, summing to 23 min.", "Together these used 35 vCPU-hours.", "These runs were for 3 cuts of its faces together."]}}